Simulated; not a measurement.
{"guest": "Ni", "face": "CoSi₂(111)", "about": "Ni in place of Si, from the face inwards. That bears on whether it gathers at the face of a growing film of CoSi2, or is buried in it. The face was cut from the crystal with a = 5.35 Å, with Si outermost. ", "method": "Plane-wave PAW DFT in VASP 6.6.1, with its usual datasets at 450 eV. rev-vdW-DF2 made the structures, from the proposals of the learned potential PET-MAD. RPBE, BEEF-vdW and r²SCAN+rVV10 are single points on those, with all lengths scaled to each one's own lattice. The face is an ideal one, in a small cell with no other defect, and energies are electronic unless they say otherwise. The slab is Co16Si32, 10.7 Å thick with its lowest 12 atoms held, in a cell of 0.50 nm² by 24.3 Å. Its k-mesh is 3×3 for structures and 5×5 for energies, which are extrapolated from a Gaussian smearing of 0.2 eV, and have a dipole correction. The slab's runs have no spin, and each state was tested for a magnet from one start in rev-vdW-DF2. Against rev-vdW-DF2's, lengths are +0.7% in RPBE, +0.2% in BEEF-vdW, -0.7% in r²SCAN+rVV10. The guest is counted from ferromagnetic solid Ni, and the atom that it replaces from solid Si, which needn't be in equilibrium with this compound.", "search": "One Si atom was replaced in each of 4 of its planes. At each site, PET-MAD relaxed 32 starts up to 1.5 Å off the site, and DFT the lowest one or two that stayed within 2.4 Å of it and left the other atoms on theirs. Any structure in which whole planes of the film had slid was set aside, even if lower, since these values are for the unfaulted film. The guest may be lower between the atoms, on top of the face, or where a neighbour has filled the site, none of which is sought here, and nor is any barrier.", "known_errors": ["Our check against measurements, mostly quoted ones, had only lone atoms in pure metals, with no halogen and only two on a lattice site. It added the interstitials' zero-point energies. For the deepest H's energy against the enthalpy of solution in the bulk, in 14 cases (H), rev-vdW-DF2 was off by a mean 0.11 eV (24% of their mean size), and by 21% in the changes between them, which met our mark. The first figure is 42% in RPBE, 52% in BEEF-vdW and 23% in r²SCAN+rVV10. For the face's state against the deepest, beside the enthalpy of segregation, in 15 cases (C, S, Si and H), rev-vdW-DF2 was off by a mean 0.29 eV (23% of their mean size), and by 56% in the changes between them, which missed our mark. The first figure is 25% in RPBE, 25% in BEEF-vdW and 30% in r²SCAN+rVV10. Those on a lattice site were off by 0.70 eV (50%) and 0.75 eV (79%), against measurements that we had marked beforehand as weak.", "In random samples, the differences between a case's states and tops moved by a mean 0.01 eV (1% of their mean size) and at most 0.10 eV, in 174 cases, with two more k-points each way in rev-vdW-DF2. Lone atoms' formation energies then moved by a mean 0.01 eV (1% of their mean size) and at most 0.14 eV, in 171 cases. The Bader charges' grid wasn't tested.", "Our DFT code, a second code with its own datasets, differed on the energies between states and tops by a mean 0.02 eV (1% of their mean size) and at most 0.14 eV, in 122 cases, and in r²SCAN+rVV10 by a mean 0.02 eV (1% of their mean size) and at most 0.15 eV, in 122 cases. It didn't repeat the formation energies.", "On lattice sites, a larger slab moved those differences in rev-vdW-DF2 by a mean 0.11 eV (13% of their mean size) and at most 0.53 eV, in 18 cases, and the formation energies by a mean 0.09 eV (5% of their mean size) and at most 0.59 eV, in 20 cases.", "Between the atoms, a larger slab moved those differences in rev-vdW-DF2 by a mean 0.08 eV (4% of their mean size) and at most 0.37 eV, in 9 cases, and the formation energies by a mean 0.05 eV (4% of their mean size) and at most 0.20 eV, in 9 cases.", "With three times the starts, on the same potential, 1 of 119 states and 1 of 15 tops were new or over 0.05 eV lower."], "sites": [{"site_under_the_outermost_atoms_Å": 0.0, "the_guest_lies": "beside or over the vacancy, rather than in it", "formation_energy_eV": {"rev-vdW-DF2": 0.5, "RPBE": 0.23, "BEEF-vdW": 0.18, "r²SCAN+rVV10": 0.48, "range": "0.32 eV, 92% of their mean size", "signs": "agree"}, "energy_over_that_at_6.1_Å_eV": {"rev-vdW-DF2": -0.15, "RPBE": -0.4, "BEEF-vdW": -0.47, "r²SCAN+rVV10": -0.42, "range": "0.32 eV, 89% of their mean size", "signs": "agree"}, "in_rev-vdW-DF2": {"move_off_the_site_Å": 2.14, "height_over_the_clean_face's_outermost_atoms_Å": -2.14, "nearest_neighbours_Å": {"Si": [2.42, 2.42, 2.42, 2.46, 2.46, 2.46, 2.47], "Co": [2.55, 2.55, 2.55, 2.65, 2.65, 2.65]}, "bader_charge_e": -0.17, "largest_move_of_a_film_atom_Å": 0.28, "it_and_its_neighbours_Å": "Ni 0.00 0.00 -2.14; Si 0.00 2.28 -1.34; Si -1.98 -1.14 -1.34; Si 1.98 -1.14 -1.34; Si 0.00 -2.28 -3.08; Si -1.97 1.14 -3.08; Si 1.97 1.14 -3.08; Si 0.00 0.00 -4.62; Co 0.00 -2.17 -0.81; Co -1.88 1.08 -0.81; Co 1.88 1.08 -0.81; Co -1.87 -1.08 -3.68; Co 1.87 -1.08 -3.68; Co 0.00 2.16 -3.68"}}, {"site_under_the_outermost_atoms_Å": 1.5, "the_guest_lies": "in the site", "formation_energy_eV": {"rev-vdW-DF2": 0.8, "RPBE": 0.77, "BEEF-vdW": 0.79, "r²SCAN+rVV10": 1.02, "range": "0.25 eV, 30% of their mean size", "signs": "agree"}, "energy_over_that_at_6.1_Å_eV": {"rev-vdW-DF2": 0.15, "RPBE": 0.14, "BEEF-vdW": 0.13, "r²SCAN+rVV10": 0.12, "range": "0.03 eV, 22% of their mean size", "signs": "agree"}, "in_rev-vdW-DF2": {"move_off_the_site_Å": 0.08, "height_over_the_clean_face's_outermost_atoms_Å": -1.38, "nearest_neighbours_Å": {"Co": [2.31, 2.31, 2.31, 2.36], "Si": [2.54, 2.54, 2.54, 2.7, 2.7, 2.7]}, "bader_charge_e": -0.05, "largest_move_of_a_film_atom_Å": 0.1, "it_and_its_neighbours_Å": "Ni 0.00 0.00 -1.38; Co 1.91 -1.11 -0.71; Co -1.91 -1.11 -0.71; Co 0.00 2.21 -0.71; Co 0.00 0.00 -3.74; Si -1.90 1.09 -0.10; Si 1.90 1.09 -0.10; Si 0.00 -2.19 -0.10; Si 0.00 2.17 -2.99; Si -1.88 -1.08 -2.99; Si 1.88 -1.08 -2.99"}}, {"site_under_the_outermost_atoms_Å": 4.5, "the_guest_lies": "in the site", "formation_energy_eV": {"rev-vdW-DF2": 0.64, "RPBE": 0.62, "BEEF-vdW": 0.64, "r²SCAN+rVV10": 0.89, "range": "0.27 eV, 39% of their mean size", "signs": "agree"}, "energy_over_that_at_6.1_Å_eV": {"rev-vdW-DF2": -0.01, "RPBE": -0.01, "BEEF-vdW": -0.01, "r²SCAN+rVV10": -0.01, "range": "0.00 eV, of values near zero", "signs": "too near zero to tell"}, "in_rev-vdW-DF2": {"move_off_the_site_Å": 0.0, "height_over_the_clean_face's_outermost_atoms_Å": -4.53, "nearest_neighbours_Å": {"Co": [2.32, 2.32, 2.32, 2.32], "Si": [2.66, 2.66, 2.66, 2.67, 2.67, 2.67]}, "bader_charge_e": -0.02, "largest_move_of_a_film_atom_Å": 0.03, "it_and_its_neighbours_Å": "Ni 0.00 0.00 -4.53; Co -1.90 -1.09 -3.78; Co 1.90 -1.09 -3.78; Co 0.00 2.19 -3.78; Co 0.00 0.00 -6.86; Si 0.00 -2.17 -3.00; Si 1.88 1.09 -3.00; Si -1.88 1.09 -3.00; Si 1.88 -1.09 -6.10; Si 0.00 2.17 -6.10; Si -1.88 -1.09 -6.10"}}, {"site_under_the_outermost_atoms_Å": 6.1, "the_guest_lies": "in the site", "formation_energy_eV": {"rev-vdW-DF2": 0.66, "RPBE": 0.63, "BEEF-vdW": 0.65, "r²SCAN+rVV10": 0.9, "range": "0.27 eV, 38% of their mean size", "signs": "agree"}, "in_rev-vdW-DF2": {"move_off_the_site_Å": 0.02, "height_over_the_clean_face's_outermost_atoms_Å": -6.11, "nearest_neighbours_Å": {"Co": [2.32, 2.32, 2.32, 2.32], "Si": [2.66, 2.66, 2.66, 2.68, 2.68, 2.68]}, "bader_charge_e": -0.02, "largest_move_of_a_film_atom_Å": 0.05, "it_and_its_neighbours_Å": "Ni 0.00 0.00 -6.11; Co 1.90 1.10 -6.86; Co 0.00 -2.19 -6.86; Co -1.90 1.10 -6.86; Co 0.00 0.00 -3.79; Si 1.88 -1.09 -7.64; Si 0.00 2.17 -7.64; Si -1.88 -1.09 -7.64; Si -1.88 1.09 -4.54; Si 1.88 1.09 -4.54; Si 0.00 -2.17 -4.54"}}], "run_times": ["rev-vdW-DF2 single points on a crystal at several volumes in VASP, 3 runs (1 to 3 atoms): 356 to 395 s each on 16 vCPUs (AMD EPYC).", "RPBE single points on a crystal at several volumes in VASP, 3 runs (1 to 3 atoms): 23 to 41 s each on 16 vCPUs (AMD EPYC).", "BEEF-vdW single points on a crystal at several volumes in VASP, 3 runs (1 to 3 atoms): 380 to 445 s each on 16 vCPUs (AMD EPYC).", "r²SCAN+rVV10 single points on a crystal at several volumes in VASP, 3 runs (1 to 3 atoms): 106 to 367 s each on 16 vCPUs (AMD EPYC).", "a search with the learned potential PET-MAD, 5 runs (48 atoms): 43 to 50 s each on 16 vCPUs (AMD EPYC, Intel Xeon).", "rev-vdW-DF2 relaxation of a slab in VASP, with the learned potential PET-MAD choosing the steps, 9 runs (48 atoms): 232 to 350 s each on 16 vCPUs (AMD EPYC, Intel Xeon).", "rev-vdW-DF2 single point on a slab in VASP, with Bader's charges by critic2, 5 runs (48 atoms): 369 to 617 s each on 16 vCPUs (AMD EPYC).", "RPBE, BEEF-vdW and r²SCAN+rVV10 single points on a slab in VASP, 5 runs (48 atoms): 1,276 to 2,212 s each on 16 vCPUs (AMD EPYC, Intel Xeon).", "rev-vdW-DF2 test for spin in VASP, 5 runs (48 atoms): 528 to 855 s each on 16 vCPUs (AMD EPYC, Intel Xeon)."]}